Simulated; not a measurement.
{"formula": "Ba2GaNbO6", "space_group": "Fm-3m", "property": "refractive index and optical absorption", "method": {"name": "r²SCAN by independent particles, moved to HSE06's gap, without excitons, local fields, phonons or spin–orbit coupling", "program": "dft", "known_error": "In our tests on 54 crystals with direct gaps over 1.2 eV, it missed the refractive index measured below the gap by 3% on average, while Abbe numbers were about a quarter too high, and absorption near the edge was often only half the measured."}, "notes": ["The onsets share the error of HSE06's gap. In our tests on 35 oxides of early transition metals to which it gave over 4 eV, HSE06's gap was always wider than the measured one, mostly an edge of absorption, by 1.0 eV on average.", "Coordinates of k are in the reciprocal axes of the conventional cell.", "The remaining notes are on the crystal's structure and ground state.", "In a wide-gap oxide of Ti, V, Nb, Ta, Mo or W, the gap in r²SCAN is typically 0 to 15% below the measured edge of absorption, by our tests."], "values": {"refractive_index_at_long_wavelengths": 2.12, "electronic_permittivity": 4.5, "refractive_index_at_589_nm": 2.17, "abbe_number": 31, "onset_of_direct_absorption_at_1_per_μm_eV": 4.93, "onset_above_band_gap_eV": 0.11, "onset_of_direct_absorption_at_10_per_μm_eV": 5.22, "direct_absorption_at_589_nm_per_μm": 0, "efficiency_of_an_ideal_solar_cell_0.5_μm_thick_by_direct_absorption_percent": 0.0}, "structure": {"cell": {"a": 8.064}, "sites": [["Ba", "8c", 0.25, 0.25, 0.25], ["Ga", "4a", 0, 0, 0], ["Nb", "4b", 0.5, 0.5, 0.5], ["O", "24e", 0.2516, 0, 0]], "relaxed_in": "r²SCAN", "starting_structure": "a calculated one from the Alexandria database"}, "ground_state": {"method": "r²SCAN", "program": "dft", "energy_above_hull_meV_per_atom": 0, "magnetic_order": "none"}, "notes_on_the_results": {"notes": ["Every transition is moved up by 1.04 eV, which makes the least direct gap 4.83 eV, as in HSE06. That is also its band gap, to within 0.02 eV.", "The transition across r²SCAN's least direct gap, at a point near k = (0.44, 0, 0), is forbidden or nearly so: its Kane energy 2|p|²/m is under 0.01 eV. The first transition at that point whose mean Kane energy is 1 eV or more lies 1.24 eV higher.", "Up to 12 eV, the mean ε₂, smoothed, has peaks of 7.7 at 6.1 eV and 6.6 at 10.2 eV."]}, "run_times": {"this_property": ["HSE06 single point with band energies (10 atoms, 4×4×4 k-mesh, bands at 1 k-point): 6 s on 16 vCPUs (AMD EPYC).", "r²SCAN single point with independent-particle optics, 2 runs (10 atoms, 5×5×5 k-mesh): 5 s (1 k-point for the optics, 33 empty bands) and 66 s (45 empty bands) on 4 vCPUs (AMD EPYC).", "Together these used 6.3 vCPU-minutes."]}}